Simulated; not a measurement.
{"formula": "KTlPdBr6", "space_group": "C2", "property": "effective masses", "method": {"name": "r²SCAN+rVV10 without spin–orbit coupling or phonons, as the bare bands' conductivity masses, averaged over each edge's carriers at 300 K", "program": "The DFT code and BoltzTraP2 26.3.1"}, "notes": ["A carrier's mass is the harmonic mean over directions.", "The distance to the next band is the least at one k-point, among the states within 0.1 eV of the edge.", "Spin–orbit coupling on its heavy atoms can change the masses markedly.", "Values are capped at 50 mₑ. A heavier mass is only rough, and the interpolation's noise can make it far too light.", "Coordinates of k are in the reciprocal axes of the conventional cell.", "The remaining notes are on the crystal's structure and ground state.", "In our tests on compounds of Rh, Ir, Pd, Pt or Au with oxygen or a halogen, the gap in r²SCAN+rVV10 was typically 30 to 50% narrower than HSE06's, which may itself be too wide."], "caution": "Some of these results are doubtful; see the notes after them.", "values": {"electron_mass_mₑ": 0.76, "electron_masses_by_direction_mₑ": {"at 17° from the normal to the ab plane": 0.47, "along b": 0.71, "at 17° from a": 2.6}, "electron_density_of_states_mass_mₑ": 0.84, "effective_density_of_conduction_states_at_300_K_per_cm3": 1.9e+19, "conduction_bottom_at": "Γ", "distance_to_the_next_conduction_band_eV": 0.38, "hole_mass_mₑ": 6.3, "hole_masses_by_direction_mₑ": {"at 2° from [10−1]": 2.3, "at 7° from [101]": "over 50", "along b": "over 50"}, "hole_density_of_states_mass_mₑ": 10, "effective_density_of_valence_states_at_300_K_per_cm3": 8.3e+20, "valence_top_at": "zone-boundary point k = (0, 0, 0.5)", "distance_to_the_next_valence_band_eV": 0.2}, "structure": {"cell": {"a": 7.624, "b": 11.047, "c": 7.083, "beta": 100.1}, "sites": [["K", "2a", 0, 0, 0], ["Tl", "2b", 0, 0.645, 0.5], ["Pd", "2b", 0, 0.2812, 0.5], ["Br", "4c", 0.134, 0.4379, 0.7197], ["Br", "4c", 0.1797, 0.7716, 0.7838], ["Br", "4c", 0.1881, 0.1259, 0.6817]], "relaxed_in": "r²SCAN+rVV10", "starting_structure": "a calculated one from the Alexandria database"}, "ground_state": {"method": "r²SCAN+rVV10", "program": "dft", "energy_above_hull_meV_per_atom": 83, "magnetic_order": "none"}, "notes_on_the_results": {"notes": ["Holes, whose edge lies at the zone-boundary point k = (0, 0, 0.5): 2.29 mₑ at 2° from [10−1], 52 at 7° from [101] and 58 along b, with a harmonic mean of 6.34. Their density-of-states mass, with all bands and valleys, is 10.3 mₑ. At the edge's own wavevector, the next band lies 0.40 eV lower. Among the states within 0.1 eV of the edge, that vertical distance falls to about 0.20 eV.", "The gap of these bands, 1.12 eV, is well under HSE06's with spin–orbit coupling, 2.04, so their edges may be other states than the real ones, or have other shapes."], "on_the_method": {"known_error": "We have no test on bands as narrow as its holes', whose masses depend strongly on the functional, and whose real carriers often hop as small polarons."}}, "run_times": {"this_property": ["r²SCAN+rVV10 single point with band energies, 5 runs (9 atoms, 36 k-points): from 14 s (bands at 202 k-points) to 39 s (bands at 320 k-points) on 16 vCPUs (Intel Xeon), summing to 2.0 min.", "BoltzTraP2, band interpolation and Boltzmann transport (9 atoms, 5 bands, 515 irreducible k-points): 5 s on 4 vCPUs (Intel Xeon).", "Together these used 33 vCPU-minutes."]}}